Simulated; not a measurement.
{"series": "Core levels after adsorption of CCTBA on hydroxylated crystalline oxides", "what_changes": "the oxide", "about": "These values are gathered from the members' own records, and the series may have further members that aren't given here. A pair of members is compared in the methods that have both. The methods disagree on it if two put it in opposite orders, each by more than any stated margin, and it's otherwise too close to tell if one is within that margin. Signs are counted likewise. A percentage is null where the mean size is within the margin. Agreement between methods doesn't show that they're right.", "quantities": [{"quantity": "Co 2p3/2 binding energy from the clean face's vacuum level, in eV", "methods_and_checks": ["Plane-wave PAW DFT in VASP 6.6.1, as the difference of total energies with and without a core hole, corrected on a surface for the hole's periodic images. Each functional takes the same structure, which r²SCAN+rVV10 in our DFT code relaxed, mostly from a learned potential's proposal. Each element's binding energies are tied to one measured line, so the functionals' agreement on their size shows little, and it's their changes between members that test them. The runs have a frozen core, and on our test molecules r²SCAN's 2p shifts of Al, Si, P and S were on average 6 to 7% larger than all-electron PySCF's, by up to 0.6 eV, and some metals' were off by as large a share or more. A small shift whose initial- and final-state parts nearly cancel can be off by a larger one. A member with unlike atoms of an element gives the sort that its note names. Unless the quantity names an element, that atom can be of another element from one member to the next, as the one that binds comes first. Outside metals each face has its own zero, its vacuum level, so a change of binding energy between faces includes that of their potentials, and spectra wouldn't show it as it stands. Members can differ in their site and coverage, and their own records have the known errors."], "members": [{"member": "hydroxylated α-Al₂O₃(0001), with 15.3 bridging OH per nm²", "note": "2p3/2 of Co in CCTBA (which has no bond to the surface), bonded to 5 C and Co; its sort is unchecked against measurements", "r²SCAN": 785.96, "HSE06": 785.76, "PBEsol": 785.92}, {"member": "α-cristobalite SiO₂(101) with 4.9 single silanols per nm²", "note": "2p3/2 of Co in CCTBA (which has no bond to the surface), bonded to 5 C and Co; its sort is unchecked against measurements", "r²SCAN": 786.53, "HSE06": 786.32, "PBEsol": 786.48}, {"member": "hydroxylated monoclinic ZrO₂(-111), with 4.5 bridging OH per nm²", "note": "2p3/2 of Co in CCTBA, bonded to 5 C and Co; its sort is unchecked against measurements", "r²SCAN": 786.23, "HSE06": 786.07, "PBEsol": 786.16}, {"member": "hydroxylated monoclinic HfO₂(-111), with 2.3 terminal OH and 2.3 bridging OH per nm²", "note": "2p3/2 of Co in CCTBA, bonded to 5 C and Co; its sort is unchecked against measurements", "r²SCAN": 786.65, "HSE06": 786.44, "PBEsol": 786.56}], "agreement": {"margin": 0.1, "all methods": {"on_each_member's_sign": {"agree": 4, "disagree": 0}, "on_each_pair's_order": {"agree": 5, "disagree": 0, "too_close_to_tell": 1}}, "HSE06 against r²SCAN": {"on_each_member's_sign": {"agree": 4, "disagree": 0}, "on_each_pair's_order": {"agree": 6, "disagree": 0}, "mean_difference": -0.195, "mean_absolute_difference_as_percent_of_the_mean_size": 0.0, "mean_absolute_difference_in_changes_between_members_as_percent_of_their_mean_size": 6.8}, "PBEsol against r²SCAN": {"on_each_member's_sign": {"agree": 4, "disagree": 0}, "on_each_pair's_order": {"agree": 5, "disagree": 0, "too_close_to_tell": 1}, "mean_difference": -0.0625, "mean_absolute_difference_as_percent_of_the_mean_size": 0.0, "mean_absolute_difference_in_changes_between_members_as_percent_of_their_mean_size": 7.2}}}, {"quantity": "shift from free CCTBA's Co bonded to 5 C and Co, in eV", "methods_and_checks": ["Plane-wave PAW DFT in VASP 6.6.1, as the difference of total energies with and without a core hole, corrected on a surface for the hole's periodic images. Each functional takes the same structure, which r²SCAN+rVV10 in our DFT code relaxed, mostly from a learned potential's proposal. Each element's binding energies are tied to one measured line, so the functionals' agreement on their size shows little, and it's their changes between members that test them. The runs have a frozen core, and on our test molecules r²SCAN's 2p shifts of Al, Si, P and S were on average 6 to 7% larger than all-electron PySCF's, by up to 0.6 eV, and some metals' were off by as large a share or more. A small shift whose initial- and final-state parts nearly cancel can be off by a larger one. A member with unlike atoms of an element gives the sort that its note names. Unless the quantity names an element, that atom can be of another element from one member to the next, as the one that binds comes first. Outside metals each face has its own zero, its vacuum level, so a change of binding energy between faces includes that of their potentials, and spectra wouldn't show it as it stands. Members can differ in their site and coverage, and their own records have the known errors."], "members": [{"member": "hydroxylated α-Al₂O₃(0001), with 15.3 bridging OH per nm²", "note": "2p3/2 of Co in CCTBA (which has no bond to the surface), bonded to 5 C and Co; counted from free CCTBA's Co bonded to 5 C and Co; its sort is unchecked against measurements", "r²SCAN": -0.91, "HSE06": -0.89, "PBEsol": -0.94}, {"member": "α-cristobalite SiO₂(101) with 4.9 single silanols per nm²", "note": "2p3/2 of Co in CCTBA (which has no bond to the surface), bonded to 5 C and Co; counted from free CCTBA's Co bonded to 5 C and Co; its sort is unchecked against measurements", "r²SCAN": -0.34, "HSE06": -0.34, "PBEsol": -0.38}, {"member": "hydroxylated monoclinic ZrO₂(-111), with 4.5 bridging OH per nm²", "note": "2p3/2 of Co in CCTBA, bonded to 5 C and Co; counted from free CCTBA's Co bonded to 5 C and Co; its sort is unchecked against measurements", "r²SCAN": -0.63, "HSE06": -0.59, "PBEsol": -0.7}, {"member": "hydroxylated monoclinic HfO₂(-111), with 2.3 terminal OH and 2.3 bridging OH per nm²", "note": "2p3/2 of Co in CCTBA, bonded to 5 C and Co; counted from free CCTBA's Co bonded to 5 C and Co; its sort is unchecked against measurements", "r²SCAN": -0.22, "HSE06": -0.21, "PBEsol": -0.3}], "agreement": {"margin": 0.1, "all methods": {"on_each_member's_sign": {"agree": 4, "disagree": 0}, "on_each_pair's_order": {"agree": 5, "disagree": 0, "too_close_to_tell": 1}}, "HSE06 against r²SCAN": {"on_each_member's_sign": {"agree": 4, "disagree": 0}, "on_each_pair's_order": {"agree": 6, "disagree": 0}, "mean_difference": 0.0175, "mean_absolute_difference_as_percent_of_the_mean_size": 3.3, "mean_absolute_difference_in_changes_between_members_as_percent_of_their_mean_size": 5.5}, "PBEsol against r²SCAN": {"on_each_member's_sign": {"agree": 4, "disagree": 0}, "on_each_pair's_order": {"agree": 5, "disagree": 0, "too_close_to_tell": 1}, "mean_difference": -0.055, "mean_absolute_difference_as_percent_of_the_mean_size": 10.5, "mean_absolute_difference_in_changes_between_members_as_percent_of_their_mean_size": 7.6}}}, {"quantity": "O 1s binding energy from the clean face's vacuum level, in eV", "methods_and_checks": ["Plane-wave PAW DFT in VASP 6.6.1, as the difference of total energies with and without a core hole, corrected on a surface for the hole's periodic images. Each functional takes the same structure, which r²SCAN+rVV10 in our DFT code relaxed, mostly from a learned potential's proposal. Each element's binding energies are tied to one measured line, so the functionals' agreement on their size shows little, and it's their changes between members that test them. The runs have a frozen core, and on our test molecules r²SCAN's 2p shifts of Al, Si, P and S were on average 6 to 7% larger than all-electron PySCF's, by up to 0.6 eV, and some metals' were off by as large a share or more. A small shift whose initial- and final-state parts nearly cancel can be off by a larger one. A member with unlike atoms of an element gives the sort that its note names. Unless the quantity names an element, that atom can be of another element from one member to the next, as the one that binds comes first. Outside metals each face has its own zero, its vacuum level, so a change of binding energy between faces includes that of their potentials, and spectra wouldn't show it as it stands. Members can differ in their site and coverage, and their own records have the known errors."], "members": [{"member": "hydroxylated α-Al₂O₃(0001), with 15.3 bridging OH per nm²", "note": "1s of O in CCTBA (which has no bond to the surface), bonded to C; its own record has a doubt; its sort is unchecked against measurements. Its energy was slow to settle, probably as electrons drifted into a level that the hole pulls down, so every functional's value may include some or all of that transfer.", "PBEsol": 538.58}, {"member": "α-cristobalite SiO₂(101) with 4.9 single silanols per nm²", "note": "1s of O in CCTBA (which has no bond to the surface), bonded to C; its sort is unchecked against measurements", "r²SCAN": 539.13, "HSE06": 539.12, "PBEsol": 539.12}, {"member": "hydroxylated monoclinic ZrO₂(-111), with 4.5 bridging OH per nm²", "note": "1s of O in CCTBA, bonded to C, and to Zr of the surface; its sort is unchecked against measurements", "r²SCAN": 538.79, "HSE06": 538.77, "PBEsol": 538.77}, {"member": "hydroxylated monoclinic HfO₂(-111), with 2.3 terminal OH and 2.3 bridging OH per nm²", "note": "1s of O in CCTBA, bonded to C, and to Hf of the surface; its sort is unchecked against measurements", "r²SCAN": 539.37, "HSE06": 539.35, "PBEsol": 539.31}]}, {"quantity": "shift from free CCTBA's O bonded to C, in eV", "methods_and_checks": ["Plane-wave PAW DFT in VASP 6.6.1, as the difference of total energies with and without a core hole, corrected on a surface for the hole's periodic images. Each functional takes the same structure, which r²SCAN+rVV10 in our DFT code relaxed, mostly from a learned potential's proposal. Each element's binding energies are tied to one measured line, so the functionals' agreement on their size shows little, and it's their changes between members that test them. The runs have a frozen core, and on our test molecules r²SCAN's 2p shifts of Al, Si, P and S were on average 6 to 7% larger than all-electron PySCF's, by up to 0.6 eV, and some metals' were off by as large a share or more. A small shift whose initial- and final-state parts nearly cancel can be off by a larger one. A member with unlike atoms of an element gives the sort that its note names. Unless the quantity names an element, that atom can be of another element from one member to the next, as the one that binds comes first. Outside metals each face has its own zero, its vacuum level, so a change of binding energy between faces includes that of their potentials, and spectra wouldn't show it as it stands. Members can differ in their site and coverage, and their own records have the known errors."], "members": [{"member": "hydroxylated α-Al₂O₃(0001), with 15.3 bridging OH per nm²", "note": "1s of O in CCTBA (which has no bond to the surface), bonded to C; counted from free CCTBA's O bonded to C; its own record has a doubt; its sort is unchecked against measurements. Its energy was slow to settle, probably as electrons drifted into a level that the hole pulls down, so every functional's value may include some or all of that transfer.", "HSE06": -0.91, "PBEsol": -0.97}, {"member": "α-cristobalite SiO₂(101) with 4.9 single silanols per nm²", "note": "1s of O in CCTBA (which has no bond to the surface), bonded to C; counted from free CCTBA's O bonded to C; its sort is unchecked against measurements", "r²SCAN": -0.39, "HSE06": -0.39, "PBEsol": -0.42}, {"member": "hydroxylated monoclinic ZrO₂(-111), with 4.5 bridging OH per nm²", "note": "1s of O in CCTBA, bonded to C, and to Zr of the surface; counted from free CCTBA's O bonded to C; its sort is unchecked against measurements", "r²SCAN": -0.69, "HSE06": -0.7, "PBEsol": -0.74}, {"member": "hydroxylated monoclinic HfO₂(-111), with 2.3 terminal OH and 2.3 bridging OH per nm²", "note": "1s of O in CCTBA, bonded to C, and to Hf of the surface; counted from free CCTBA's O bonded to C; its sort is unchecked against measurements", "r²SCAN": -0.15, "HSE06": -0.16, "PBEsol": -0.24}]}, {"quantity": "C 1s binding energy from the clean face's vacuum level, in eV", "methods_and_checks": ["Plane-wave PAW DFT in VASP 6.6.1, as the difference of total energies with and without a core hole, corrected on a surface for the hole's periodic images. Each functional takes the same structure, which r²SCAN+rVV10 in our DFT code relaxed, mostly from a learned potential's proposal. Each element's binding energies are tied to one measured line, so the functionals' agreement on their size shows little, and it's their changes between members that test them. The runs have a frozen core, and on our test molecules r²SCAN's 2p shifts of Al, Si, P and S were on average 6 to 7% larger than all-electron PySCF's, by up to 0.6 eV, and some metals' were off by as large a share or more. A small shift whose initial- and final-state parts nearly cancel can be off by a larger one. A member with unlike atoms of an element gives the sort that its note names. Unless the quantity names an element, that atom can be of another element from one member to the next, as the one that binds comes first. Outside metals each face has its own zero, its vacuum level, so a change of binding energy between faces includes that of their potentials, and spectra wouldn't show it as it stands. Members can differ in their site and coverage, and their own records have the known errors."], "members": [{"member": "hydroxylated α-Al₂O₃(0001), with 15.3 bridging OH per nm²", "note": "1s of C in CCTBA (which has no bond to the surface), bonded to H, C and 2 Co; its sort is unchecked against measurements", "r²SCAN": 288.97, "HSE06": 288.94, "PBEsol": 289.13}, {"member": "α-cristobalite SiO₂(101) with 4.9 single silanols per nm²", "note": "1s of C in CCTBA (which has no bond to the surface), bonded to H, C and 2 Co; its sort is unchecked against measurements", "r²SCAN": 289.7, "HSE06": 289.64, "PBEsol": 289.85}, {"member": "hydroxylated monoclinic ZrO₂(-111), with 4.5 bridging OH per nm²", "note": "1s of C in CCTBA, bonded to H, C and 2 Co; its sort is unchecked against measurements", "r²SCAN": 289.33, "HSE06": 289.29, "PBEsol": 289.47}, {"member": "hydroxylated monoclinic HfO₂(-111), with 2.3 terminal OH and 2.3 bridging OH per nm²", "note": "1s of C in CCTBA, bonded to O and Co; its own record has a doubt; its sort is unchecked against measurements. Its energy was slow to settle, probably as electrons drifted into a level that the hole pulls down, so every functional's value may include some or all of that transfer.", "HSE06": 293.57, "PBEsol": 293.12}]}, {"quantity": "shift from free CCTBA's C bonded to H, C and 2 Co, in eV", "methods_and_checks": ["Plane-wave PAW DFT in VASP 6.6.1, as the difference of total energies with and without a core hole, corrected on a surface for the hole's periodic images. Each functional takes the same structure, which r²SCAN+rVV10 in our DFT code relaxed, mostly from a learned potential's proposal. Each element's binding energies are tied to one measured line, so the functionals' agreement on their size shows little, and it's their changes between members that test them. The runs have a frozen core, and on our test molecules r²SCAN's 2p shifts of Al, Si, P and S were on average 6 to 7% larger than all-electron PySCF's, by up to 0.6 eV, and some metals' were off by as large a share or more. A small shift whose initial- and final-state parts nearly cancel can be off by a larger one. A member with unlike atoms of an element gives the sort that its note names. Unless the quantity names an element, that atom can be of another element from one member to the next, as the one that binds comes first. Outside metals each face has its own zero, its vacuum level, so a change of binding energy between faces includes that of their potentials, and spectra wouldn't show it as it stands. Members can differ in their site and coverage, and their own records have the known errors."], "members": [{"member": "hydroxylated α-Al₂O₃(0001), with 15.3 bridging OH per nm²", "note": "1s of C in CCTBA (which has no bond to the surface), bonded to H, C and 2 Co; counted from free CCTBA's C bonded to H, C and 2 Co; its sort is unchecked against measurements", "r²SCAN": -1.22, "HSE06": -1.17, "PBEsol": -1.25}, {"member": "α-cristobalite SiO₂(101) with 4.9 single silanols per nm²", "note": "1s of C in CCTBA (which has no bond to the surface), bonded to H, C and 2 Co; counted from free CCTBA's C bonded to H, C and 2 Co; its sort is unchecked against measurements", "r²SCAN": -0.49, "HSE06": -0.47, "PBEsol": -0.53}, {"member": "hydroxylated monoclinic ZrO₂(-111), with 4.5 bridging OH per nm²", "note": "1s of C in CCTBA, bonded to H, C and 2 Co; counted from free CCTBA's C bonded to H, C and 2 Co; its sort is unchecked against measurements", "r²SCAN": -0.86, "HSE06": -0.82, "PBEsol": -0.91}, {"member": "hydroxylated monoclinic HfO₂(-111), with 2.3 terminal OH and 2.3 bridging OH per nm²", "note": "1s of C in CCTBA, bonded to H, C and 2 Co; counted from free CCTBA's C bonded to H, C and 2 Co; its sort is unchecked against measurements", "r²SCAN": -0.2, "HSE06": -0.17, "PBEsol": -0.28}], "agreement": {"margin": 0.1, "all methods": {"on_each_member's_sign": {"agree": 4, "disagree": 0}, "on_each_pair's_order": {"agree": 6, "disagree": 0}}, "HSE06 against r²SCAN": {"on_each_member's_sign": {"agree": 4, "disagree": 0}, "on_each_pair's_order": {"agree": 6, "disagree": 0}, "mean_difference": 0.035, "mean_absolute_difference_as_percent_of_the_mean_size": 5.1, "mean_absolute_difference_in_changes_between_members_as_percent_of_their_mean_size": 2.9}, "PBEsol against r²SCAN": {"on_each_member's_sign": {"agree": 4, "disagree": 0}, "on_each_pair's_order": {"agree": 6, "disagree": 0}, "mean_absolute_difference_as_percent_of_the_mean_size": 7.2, "mean_absolute_difference_in_changes_between_members_as_percent_of_their_mean_size": 4.7}}}, {"quantity": "shift from free CCTBA's C bonded to O and Co, in eV", "methods_and_checks": ["Plane-wave PAW DFT in VASP 6.6.1, as the difference of total energies with and without a core hole, corrected on a surface for the hole's periodic images. Each functional takes the same structure, which r²SCAN+rVV10 in our DFT code relaxed, mostly from a learned potential's proposal. Each element's binding energies are tied to one measured line, so the functionals' agreement on their size shows little, and it's their changes between members that test them. The runs have a frozen core, and on our test molecules r²SCAN's 2p shifts of Al, Si, P and S were on average 6 to 7% larger than all-electron PySCF's, by up to 0.6 eV, and some metals' were off by as large a share or more. A small shift whose initial- and final-state parts nearly cancel can be off by a larger one. A member with unlike atoms of an element gives the sort that its note names. Unless the quantity names an element, that atom can be of another element from one member to the next, as the one that binds comes first. Outside metals each face has its own zero, its vacuum level, so a change of binding energy between faces includes that of their potentials, and spectra wouldn't show it as it stands. Members can differ in their site and coverage, and their own records have the known errors."], "members": [{"member": "hydroxylated α-Al₂O₃(0001), with 15.3 bridging OH per nm²", "note": "1s of C in CCTBA (which has no bond to the surface), bonded to O and Co; counted from free CCTBA's C bonded to O and Co; its own record has a doubt; its sort is unchecked against measurements. Its energy was slow to settle, probably as electrons drifted into a level that the hole pulls down, so every functional's value may include some or all of that transfer. Of its like atoms that share a line, only the one with the hole gives the shift. They differ in the gas, so a step to another member can include a change of atom.", "HSE06": -0.82, "PBEsol": -0.88}, {"member": "α-cristobalite SiO₂(101) with 4.9 single silanols per nm²", "note": "1s of C in CCTBA (which has no bond to the surface), bonded to O and Co; counted from free CCTBA's C bonded to O and Co; its own record has a doubt; its sort is unchecked against measurements. Its energy was slow to settle, probably as electrons drifted into a level that the hole pulls down, so every functional's value may include some or all of that transfer. Of its like atoms that share a line, only the one with the hole gives the shift. They differ in the gas, so a step to another member can include a change of atom.", "HSE06": -0.28, "PBEsol": -0.33}, {"member": "hydroxylated monoclinic ZrO₂(-111), with 4.5 bridging OH per nm²", "note": "1s of C in CCTBA, bonded to O and Co; counted from free CCTBA's C bonded to O and Co; its own record has a doubt; its sort is unchecked against measurements. Its energy was slow to settle, probably as electrons drifted into a level that the hole pulls down, so every functional's value may include some or all of that transfer. Of its like atoms that share a line, only the one with the hole gives the shift. They differ in the gas, so a step to another member can include a change of atom.", "HSE06": -0.51, "PBEsol": -0.63}, {"member": "hydroxylated monoclinic HfO₂(-111), with 2.3 terminal OH and 2.3 bridging OH per nm²", "note": "1s of C in CCTBA, bonded to O and Co; counted from free CCTBA's C bonded to O and Co (the mean of 6 such atoms, at 293.23 eV in r²SCAN, which lie from 293.15 to 293.38); its own record has a doubt; its sort is unchecked against measurements. Its energy was slow to settle, probably as electrons drifted into a level that the hole pulls down, so every functional's value may include some or all of that transfer.", "HSE06": -0.02, "PBEsol": -0.13}]}, {"quantity": "shift from free CCTBA's C bonded to 2 C and 2 Co, in eV", "methods_and_checks": ["Plane-wave PAW DFT in VASP 6.6.1, as the difference of total energies with and without a core hole, corrected on a surface for the hole's periodic images. Each functional takes the same structure, which r²SCAN+rVV10 in our DFT code relaxed, mostly from a learned potential's proposal. Each element's binding energies are tied to one measured line, so the functionals' agreement on their size shows little, and it's their changes between members that test them. The runs have a frozen core, and on our test molecules r²SCAN's 2p shifts of Al, Si, P and S were on average 6 to 7% larger than all-electron PySCF's, by up to 0.6 eV, and some metals' were off by as large a share or more. A small shift whose initial- and final-state parts nearly cancel can be off by a larger one. A member with unlike atoms of an element gives the sort that its note names. Unless the quantity names an element, that atom can be of another element from one member to the next, as the one that binds comes first. Outside metals each face has its own zero, its vacuum level, so a change of binding energy between faces includes that of their potentials, and spectra wouldn't show it as it stands. Members can differ in their site and coverage, and their own records have the known errors."], "members": [{"member": "hydroxylated α-Al₂O₃(0001), with 15.3 bridging OH per nm²", "note": "1s of C in CCTBA (which has no bond to the surface), bonded to 2 C and 2 Co; counted from free CCTBA's C bonded to 2 C and 2 Co; its sort is unchecked against measurements", "r²SCAN": -0.91, "HSE06": -0.88, "PBEsol": -0.95}, {"member": "α-cristobalite SiO₂(101) with 4.9 single silanols per nm²", "note": "1s of C in CCTBA (which has no bond to the surface), bonded to 2 C and 2 Co; counted from free CCTBA's C bonded to 2 C and 2 Co; its sort is unchecked against measurements", "r²SCAN": -0.39, "HSE06": -0.37, "PBEsol": -0.42}, {"member": "hydroxylated monoclinic ZrO₂(-111), with 4.5 bridging OH per nm²", "note": "1s of C in CCTBA, bonded to 2 C and 2 Co; counted from free CCTBA's C bonded to 2 C and 2 Co; its sort is unchecked against measurements", "r²SCAN": -0.69, "HSE06": -0.65, "PBEsol": -0.74}, {"member": "hydroxylated monoclinic HfO₂(-111), with 2.3 terminal OH and 2.3 bridging OH per nm²", "note": "1s of C in CCTBA, bonded to 2 C and 2 Co; counted from free CCTBA's C bonded to 2 C and 2 Co; its sort is unchecked against measurements", "r²SCAN": -0.14, "HSE06": -0.11, "PBEsol": -0.22}], "agreement": {"margin": 0.1, "all methods": {"on_each_member's_sign": {"agree": 4, "disagree": 0}, "on_each_pair's_order": {"agree": 6, "disagree": 0}}, "HSE06 against r²SCAN": {"on_each_member's_sign": {"agree": 4, "disagree": 0}, "on_each_pair's_order": {"agree": 6, "disagree": 0}, "mean_difference": 0.03, "mean_absolute_difference_as_percent_of_the_mean_size": 5.6, "mean_absolute_difference_in_changes_between_members_as_percent_of_their_mean_size": 2.3}, "PBEsol against r²SCAN": {"on_each_member's_sign": {"agree": 4, "disagree": 0}, "on_each_pair's_order": {"agree": 6, "disagree": 0}, "mean_absolute_difference_as_percent_of_the_mean_size": 9.4, "mean_absolute_difference_in_changes_between_members_as_percent_of_their_mean_size": 6.1}}}, {"quantity": "shift from free CCTBA's C bonded to 3 H and C, in eV", "methods_and_checks": ["Plane-wave PAW DFT in VASP 6.6.1, as the difference of total energies with and without a core hole, corrected on a surface for the hole's periodic images. Each functional takes the same structure, which r²SCAN+rVV10 in our DFT code relaxed, mostly from a learned potential's proposal. Each element's binding energies are tied to one measured line, so the functionals' agreement on their size shows little, and it's their changes between members that test them. The runs have a frozen core, and on our test molecules r²SCAN's 2p shifts of Al, Si, P and S were on average 6 to 7% larger than all-electron PySCF's, by up to 0.6 eV, and some metals' were off by as large a share or more. A small shift whose initial- and final-state parts nearly cancel can be off by a larger one. A member with unlike atoms of an element gives the sort that its note names. Unless the quantity names an element, that atom can be of another element from one member to the next, as the one that binds comes first. Outside metals each face has its own zero, its vacuum level, so a change of binding energy between faces includes that of their potentials, and spectra wouldn't show it as it stands. Members can differ in their site and coverage, and their own records have the known errors."], "members": [{"member": "hydroxylated α-Al₂O₃(0001), with 15.3 bridging OH per nm²", "note": "1s of C in CCTBA (which has no bond to the surface), bonded to 3 H and C; counted from free CCTBA's C bonded to 3 H and C; its sort is unchecked against measurements", "r²SCAN": -1.0, "HSE06": -0.97, "PBEsol": -1.04}, {"member": "α-cristobalite SiO₂(101) with 4.9 single silanols per nm²", "note": "1s of C in CCTBA (which has no bond to the surface), bonded to 3 H and C; counted from free CCTBA's C bonded to 3 H and C; its sort is unchecked against measurements", "r²SCAN": -0.64, "HSE06": -0.62, "PBEsol": -0.67}, {"member": "hydroxylated monoclinic ZrO₂(-111), with 4.5 bridging OH per nm²", "note": "1s of C in CCTBA, bonded to 3 H and C; counted from free CCTBA's C bonded to 3 H and C; its sort is unchecked against measurements. Of its like atoms that share a line, only the one with the hole gives the shift. They differ in the gas, so a step to another member can include a change of atom.", "r²SCAN": -0.84, "HSE06": -0.8, "PBEsol": -0.89}, {"member": "hydroxylated monoclinic HfO₂(-111), with 2.3 terminal OH and 2.3 bridging OH per nm²", "note": "1s of C in CCTBA, bonded to 3 H and C; counted from free CCTBA's C bonded to 3 H and C; its sort is unchecked against measurements", "HSE06": -0.03, "PBEsol": -0.11}]}, {"quantity": "shift from free CCTBA's C bonded to 4 C, in eV", "methods_and_checks": ["Plane-wave PAW DFT in VASP 6.6.1, as the difference of total energies with and without a core hole, corrected on a surface for the hole's periodic images. Each functional takes the same structure, which r²SCAN+rVV10 in our DFT code relaxed, mostly from a learned potential's proposal. Each element's binding energies are tied to one measured line, so the functionals' agreement on their size shows little, and it's their changes between members that test them. The runs have a frozen core, and on our test molecules r²SCAN's 2p shifts of Al, Si, P and S were on average 6 to 7% larger than all-electron PySCF's, by up to 0.6 eV, and some metals' were off by as large a share or more. A small shift whose initial- and final-state parts nearly cancel can be off by a larger one. A member with unlike atoms of an element gives the sort that its note names. Unless the quantity names an element, that atom can be of another element from one member to the next, as the one that binds comes first. Outside metals each face has its own zero, its vacuum level, so a change of binding energy between faces includes that of their potentials, and spectra wouldn't show it as it stands. Members can differ in their site and coverage, and their own records have the known errors."], "members": [{"member": "hydroxylated α-Al₂O₃(0001), with 15.3 bridging OH per nm²", "note": "1s of C in CCTBA (which has no bond to the surface), bonded to 4 C; counted from free CCTBA's C bonded to 4 C; its sort is unchecked against measurements", "r²SCAN": -0.87, "PBEsol": -0.91}, {"member": "α-cristobalite SiO₂(101) with 4.9 single silanols per nm²", "note": "1s of C in CCTBA (which has no bond to the surface), bonded to 4 C; counted from free CCTBA's C bonded to 4 C; its sort is unchecked against measurements", "r²SCAN": -0.46, "HSE06": -0.45, "PBEsol": -0.49}, {"member": "hydroxylated monoclinic ZrO₂(-111), with 4.5 bridging OH per nm²", "note": "1s of C in CCTBA, bonded to 4 C; counted from free CCTBA's C bonded to 4 C; its sort is unchecked against measurements", "r²SCAN": -0.64, "HSE06": -0.61, "PBEsol": -0.69}, {"member": "hydroxylated monoclinic HfO₂(-111), with 2.3 terminal OH and 2.3 bridging OH per nm²", "note": "1s of C in CCTBA, bonded to 4 C; counted from free CCTBA's C bonded to 4 C; its sort is unchecked against measurements", "r²SCAN": -0.08, "HSE06": -0.06, "PBEsol": -0.15}]}, {"quantity": "shift from the substrate's own line, of a surface atom that the species has changed, in eV", "methods_and_checks": ["Plane-wave PAW DFT in VASP 6.6.1, as the difference of total energies with and without a core hole, corrected on a surface for the hole's periodic images. Each functional takes the same structure, which r²SCAN+rVV10 in our DFT code relaxed, mostly from a learned potential's proposal. Each element's binding energies are tied to one measured line, so the functionals' agreement on their size shows little, and it's their changes between members that test them. The runs have a frozen core, and on our test molecules r²SCAN's 2p shifts of Al, Si, P and S were on average 6 to 7% larger than all-electron PySCF's, by up to 0.6 eV, and some metals' were off by as large a share or more. A small shift whose initial- and final-state parts nearly cancel can be off by a larger one. A member with unlike atoms of an element gives the sort that its note names. Unless the quantity names an element, that atom can be of another element from one member to the next, as the one that binds comes first. Outside metals each face has its own zero, its vacuum level, so a change of binding energy between faces includes that of their potentials, and spectra wouldn't show it as it stands. Members can differ in their site and coverage, and their own records have the known errors."], "members": [{"member": "hydroxylated monoclinic ZrO₂(-111), with 4.5 bridging OH per nm²", "note": "3d5/2 of surface Zr bonded to 7 O, and to O of the species; its sort is unchecked against measurements", "r²SCAN": 0.49, "HSE06": 0.54, "PBEsol": 0.46}, {"member": "hydroxylated monoclinic HfO₂(-111), with 2.3 terminal OH and 2.3 bridging OH per nm²", "note": "4f7/2 of surface Hf bonded to 6 O, and to O of the species; its own record has a doubt; its sort is unchecked against measurements. Its energy was slow to settle, probably as electrons drifted into a level that the hole pulls down, so every functional's value may include some or all of that transfer.", "HSE06": 0.33, "PBEsol": 0.27}]}]}